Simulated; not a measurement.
{"formula": "Au", "space_group": "Fm-3m", "property": "the elastic constants, and the bulk, shear and Young's moduli", "method": {"name": "small strains, starting from the crystal as relaxed in revPBE+D3", "program": "our DFT code", "run_in": "revPBE+D3", "as_run": ["Our DFT code strained the relaxed crystal, in revPBE+D3."], "in_general": "The cell is strained slightly along each independent direction, its atoms are relaxed, and the elastic constants are read from the stresses, in the ground state's own method and magnetic order. The moduli are Hill's means for a dense polycrystal at 0 K. They say how a perfect crystal gives at first, and nothing of when it yields or breaks. Our DFT code, VASP or ABINIT gives the forces and stresses, and our own scripts fit the constants to them. Outside our DFT code they also relax the atoms, and they correct VASP's stress for its cutoff."}, "notes": ["Our DFT code strained the relaxed crystal, in revPBE+D3."], "values": {"bulk_modulus_in_GPa": 171, "shear_modulus_in_GPa": 29, "Young's_modulus_in_GPa": 82}, "structure": {"cell": {"a": 4.078}, "sites": [["Au", "4a", 0, 0, 0]], "relaxed_in": "revPBE+D3", "starting_structure": "a measured one from the Crystallography Open Database"}, "notes_on_the_results": {"notes": ["Elastic constants in GPa (atoms relaxed under strains of about 2%): C₁₁ = 193, C₁₂ = 161, C₄₄ = 43.2.", "A polycrystal, by Hill's mean: bulk modulus 171 GPa, shear modulus 29.0 GPa, Young's modulus 82.4 GPa, Poisson's ratio 0.42."]}, "run_times": {"this_calculation": ["Our DFT code, revPBE+D3 relaxation in a fixed cell for the elastic constants, 2 runs (1 atom, 28×28×28 k-mesh, 1 step): 10 to 11 s each on 4 vCPUs (Intel Xeon)."]}}